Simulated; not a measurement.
{"formula": "CoUI6", "space_group": "P-1", "property": "magnetic ground state among collinear orders", "method": {"name": "r²SCAN+U+rVV10 (U = 2.3 eV on Co)", "program": "dft", "known_error": "On oxides and halides with a U in our tests, it told rightly whether a magnet has a net moment or is an antiferromagnet in 158 of 184, missed measured ordered moments by 0.3 μB on average, and gave an order to 10 of 11 that really have none."}, "notes": ["The moments are spins alone, and a site's is that within a sphere whose radius is about 0.4 of its atom's shortest bond.", "A label such as I1 counts that element's sites, in the structure's order.", "A partly filled 5f shell has several states in r²SCAN, and a calculation can end in one that is up to 0.1 eV per atom above the lowest, with another gap and another ranking of the magnetic orders. An order of the 5f electrons can distort a crystal far more here than it really does: in our tests it strained a cubic one by 3.5%.", "The moments on uranium are the spins alone, without the orbital moment, which opposes the spin and is usually as large or larger. The real moments on uranium, and their order, may be quite different, or they may vanish.", "The fillings of the 5f orbitals in these states weren't compared, so some of the difference between them may not be a coupling of the spins.", "r²SCAN puts the filled 5f levels of uranium too high and the empty ones too low, so the real gap may be much wider than r²SCAN's, as it was by 1.5 to 2 eV in our tests of three dioxides.", "The ground state leaves out spin–orbit coupling, which may narrow its gap."], "caution": "Some of these results are doubtful; see the notes after them.", "values": {"magnetic_order": "antiferromagnetic", "kind_of_order_is_decided_in_this_method": true, "net_moment_μB_per_formula_unit": 0.0, "site_moments_μB": {"Co": [2.62, -2.62], "U": [2.06, -2.06], "I1": [0.06, -0.06], "I2": [0.06, -0.06], "I3": [0.07, -0.07]}, "list_of_orders_from_another_structure_or_filling": [{"order": "the ground state's order (spins opposed in all of the Co–U pairs at 3.52 Å and 2/3 of the Co–Co pairs at 7.23 Å)", "energy_meV_per_magnetic_atom": -181}, {"order": "Co opposed to U (spins opposed in all of the Co–U pairs at 3.52 Å and none of the Co–Co pairs at 7.23 Å)", "energy_meV_per_magnetic_atom": -169}, {"order": "spins opposed in half of the Co–U pairs at 3.52 Å and 2/3 of the Co–Co pairs at 7.23 Å", "energy_meV_per_magnetic_atom": -163}, {"order": "parallel spins (1.8 μB on Co and 1.6 μB on U)", "energy_meV_per_magnetic_atom": 0}]}, "structure": {"cell": {"a": 6.985, "b": 7.229, "c": 7.253, "alpha": 119.73, "beta": 90.39, "gamma": 90.04}, "sites": [["Co", "1a", 0, 0, 0], ["U", "1d", 0.5, 0, 0], ["I", "2i", 0.2307, 0.0042, 0.3233], ["I", "2i", 0.2331, 0.3243, 0.001], ["I", "2i", 0.2331, 0.6789, 0.6757]], "relaxed_in": "r²SCAN+U+rVV10 (U = 2.3 eV on Co)", "starting_structure": "a calculated one from the Alexandria database"}, "ground_state": {"method": "r²SCAN+U+rVV10", "program": "dft", "energy_above_hull_meV_per_atom": 7}, "notes_on_the_results": {"notes": ["By their coarse meshes of k-points, the list's energies can be several meV off.", "The runs in the list of orders had another structure, spin state or filling of the orbitals than the ground state, so their energies don't measure the coupling of its spins.", "The crystal's structure is within 0.1 Å of space group P-31m.", "The crystal's relaxation began in space group C2/m with 8 atoms in the primitive cell, and didn't keep that symmetry.", "Spins are opposed in all of the Co–U pairs at 3.49 Å.", "This is the lowest state found from 21 collinear starts. The list's distances and energies, per Co or U atom, are from rougher runs with fewer k-points, on one structure close to the final one. With the two compared states relaxed and with the full k-points, this state lies 32 meV per Co or U atom below parallel spins. The list leaves out further states, from −169 up.", "Parallel spins gain 72 meV per Co or U atom when they are relaxed from the opposed order's symmetrised structure, with the net moment held at 5 μB in the primitive cell, instead of the 3.0 that they had reached freely. That shifts atoms by up to 0.07 Å, and the gain includes any tilts or other moves that come with it. The comparison of the orders is with that state.", "The electrons with a U may settle in several states, and this is the lowest that a search found in this cell. The orbitals with a U have less symmetry than the starting structure, and the atoms were free to follow.", "Its bands and formation energy have no values with spin–orbit coupling, since the further runs for that didn't find the crystal's magnetic state again.", "The sizes of their spin moments in μB with the coupling, and in brackets without it, are: Co 2.63 (1.86), U 1.95 (1.59)."]}}